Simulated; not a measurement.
{"formula": "TiO2", "space_group": "Pbcn", "property": "spin–orbit splittings at the band edges", "method": {"name": "r²SCAN with spin–orbit coupling", "program": "dft", "known_error": "In our tests on 11 semiconductors with no atom heavier than tellurium, r²SCAN's split-off energies were typically 5% under the measured ones (in Carrier and Wei, arXiv:cond-mat/0403409), while its gaps are usually too narrow, and its spin splittings have had only one test against measurement (Sakano et al., arXiv:1205.3005)."}, "notes": ["The bands, and so the gap, were made self-consistent with spin–orbit coupling, with no atom moved.", "The crystal has an inversion, which with time reversal keeps every level twofold, so no band's spins are split.", "Coordinates of k are in the reciprocal axes of the conventional cell.", "The remaining notes are on the crystal's structure and ground state.", "A real form can lie above another if it is made at high pressure or temperature. DFT can also misrank two forms, as r²SCAN puts rutile above anatase, and hcp Co above bcc.", "In a wide-gap oxide of Ti, V, Nb, Ta, Mo or W, the gap in r²SCAN is typically 0 to 15% below the measured edge of absorption, by our tests."], "values": {"r²SCAN_gap_without_the_coupling_eV": 3.05, "r²SCAN_gap_with_the_coupling_eV": 3.05, "valence_top_at": "Γ", "conduction_bottom_at": "zone-boundary point k = (0, 0, 0.5)", "valence_spin_splitting_meV": 0, "valence_spin_splitting_coefficient_α_eV_Å": 0, "conduction_spin_splitting_meV": 0, "conduction_spin_splitting_coefficient_α_eV_Å": 0}, "measured": ["Measured on TiO2 (Pbcn): band gap 3.18 eV (powder, nanostructure, valence-loss EELS and UV-VIS diffuse reflectance).", "Measured on TiO2 (Pbcn): optical gap 3.18 eV (nanostructure, roughly, taken as an indirect gap, at an unstated temperature, by EELS and diffuse reflectance, on a nanocrystalline powder)."], "structure": {"cell": {"a": 4.545, "b": 5.514, "c": 4.894}, "sites": [["Ti", "4c", 0, 0.1757, 0.25], ["O", "8d", 0.2289, 0.1182, 0.5809]], "relaxed_in": "r²SCAN", "starting_structure": "a measured one from the Crystallography Open Database"}, "ground_state": {"method": "r²SCAN", "program": "dft", "energy_above_hull_meV_per_atom": 8, "magnetic_order": "none"}, "notes_on_the_results": {"notes": ["Without the coupling, neither edge is a threefold level that lies clear of the other bands, so no split-off energy is given.", "The remaining notes are on the crystal's structure and ground state.", "The crystal lies 8 meV per atom above another structure of this formula, a measured one (COD 7206075) in space group I4_1/amd."]}, "run_times": {"this_property": ["r²SCAN+SOC single point with band energies (12 atoms, 72 k-points, with a search for the band edges): 89 s on 16 vCPUs (Intel Xeon)."]}}